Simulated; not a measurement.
{"formula": "Al4TiO8", "space_group": "C2/m", "property": "lattice thermal conductivity", "of": {"temperature_K": 600}, "method": {"name": "the phonons' Boltzmann equation with three-phonon, four-phonon and isotope scattering, and wave-like tunnelling between branches, on forces from r²SCAN", "program": "The DFT code, phono3py 4.13 and FourPhonon 1.3, with our own scripts for the force constants", "known_error": "In our test of r²SCAN near 300 K on 44 crystals that are bonded in three dimensions, it lay typically 13% above single crystals' measured values and 50% above polycrystals', and one in ten was off by a factor of 2."}, "notes": ["The crystal is taken as perfectly ordered, and any mixing of its elements on one kind of site, as in a solid solution, would usually lower the conductivity, and greatly if their masses differ widely.", "The conductivity is a mean over directions, for the perfect lattice as it is at 0 K, whether or not that survives to this temperature.", "The force constants were fitted to the forces in 108 randomly displaced supercells, with Born charges found by perturbation theory with r²SCAN.", "The strongest bonds set the cubic forces' share, which says little of a loosely held atom.", "The carriers' medians are weighted by the heat that each mode carries, and that of the free path needn't be the product of the other two. These medians follow whichever modes still carry the heat, so more scattering can raise them.", "The carriers' speed along a direction is only its part that way, and the figures that name no direction are of the mean.", "Branches are counted from the lowest at each wavevector.", "The phonons' mesh has 850 wavevectors, and a listed mode's share of the heat is that of all its equivalent wavevectors together. The modes nearest Γ also stand for the longer waves that the mesh misses, so their shares, and those of the lowest frequencies, depend on the mesh.", "Tunnelling between branches is in the conductivity, and is left out of the shares of the heat and of the medians.", "The grains' walls are taken to scatter every phonon. The values by axis within one grain have the bulk crystal's tunnelling.", "An element's sites are numbered in the order in which the structure lists them.", "Wavevectors q are in the reciprocal axes of the conventional cell.", "The remaining notes are on the crystal's structure and ground state.", "The gap in r²SCAN is typically 20 to 30% too narrow, by our tests."], "values": {"conductivity_W_per_m_K": 8.9, "conductivity_by_axis_W_per_m_K": {"a": 5.3, "b": 14, "c": 6.6}, "principal_conductivities_W_per_m_K": [5.3, 6.9, 14], "isotopically_pure_conductivity_W_per_m_K": 8.9, "conductivity_in_100_nm_grains_W_per_m_K": 7.2, "conductivity_by_axis_within_one_100_nm_grain_W_per_m_K": {"a": 4.3, "b": 12, "c": 5.1}, "frequency_below_which_heat_is_carried_in_100_nm_grains_cm-1": {"50%": 176, "90%": 454}, "percent_of_heat_by_the_lowest_three_branches_in_100_nm_grains": 50, "lattice_thermal_diffusivity_mm2_per_s": 2.5, "isochoric_heat_capacity_MJ_per_m3_K": 3.61, "heat_carriers": {"median_free_path_nm": 9.9, "median_speed_km_per_s": 4.9, "median_lifetime_ps": 2.3, "percent_of_heat_capacity_that_carries_half_the_heat": 1.6}, "heat_carriers_along_the_best_direction": {"median_speed_km_per_s": 4.0, "median_lifetime_ps": 1.6, "percent_of_heat_capacity_that_carries_half_the_heat": 2.0}, "heat_carriers_along_the_worst_direction": {"median_speed_km_per_s": 2.8, "median_lifetime_ps": 2.8, "percent_of_heat_capacity_that_carries_half_the_heat": 0.57}, "frequency_below_which_heat_is_carried_cm-1": {"50%": 143, "90%": 394}, "percent_of_heat_by_frequency_cm-1": {"0 to 100": 36, "100 to 200": 29, "200 to 300": 17, "300 to 400": 8, "400 to 500": 3, "500 to 600": 3, "over 600": 4}, "percent_of_heat_by_branch": {"1": 16, "2": 26, "3": 18, "4": 6, "5": 4, "6": 4, "7 to 39": 27}, "modes_that_carry_the_most_heat": [{"branch": 2, "at": "q = (0, 1/17, 0)", "equivalent_wavevectors": 2, "frequency_cm-1": 41, "speed_km_per_s": 6.1, "lifetime_ps": 49, "percent_of_heat": 3.1}, {"branch": 3, "at": "q = (1/5, 1/17, 0)", "equivalent_wavevectors": 4, "frequency_cm-1": 91, "speed_km_per_s": 9.9, "lifetime_ps": 6.5, "percent_of_heat": 1.9}, {"branch": 3, "at": "q = (0, 1/17, 0)", "equivalent_wavevectors": 2, "frequency_cm-1": 73, "speed_km_per_s": 11, "lifetime_ps": 8.9, "percent_of_heat": 1.8}, {"branch": 2, "at": "q = (1/5, 1/17, −1/5)", "equivalent_wavevectors": 4, "frequency_cm-1": 61, "speed_km_per_s": 6.2, "lifetime_ps": 15, "percent_of_heat": 1.7}, {"branch": 3, "at": "q = (1/5, 0, −1/5)", "equivalent_wavevectors": 2, "frequency_cm-1": 75, "speed_km_per_s": 9.9, "lifetime_ps": 9.3, "percent_of_heat": 1.7}, {"branch": 3, "at": "q = (1/5, 0, 0)", "equivalent_wavevectors": 2, "frequency_cm-1": 55, "speed_km_per_s": 8.1, "lifetime_ps": 14, "percent_of_heat": 1.6}, {"branch": 2, "at": "q = (1/5, 1/17, 0)", "equivalent_wavevectors": 4, "frequency_cm-1": 54, "speed_km_per_s": 6.2, "lifetime_ps": 12, "percent_of_heat": 1.4}, {"branch": 3, "at": "q = (0, 0, 1/5)", "equivalent_wavevectors": 2, "frequency_cm-1": 88, "speed_km_per_s": 9.8, "lifetime_ps": 7.9, "percent_of_heat": 1.4}], "heat_capacity_weighted_anharmonic_linewidth_percent_of_frequency": 3.1, "cubic_forces_at_classical_thermal_displacements_percent_of_harmonic": 18, "four_phonon_percent_of_heat_carrying_phonons_scattering": 11, "tunnelling_percent_of_conductivity": 13}, "structure": {"cell": {"a": 11.724, "b": 2.935, "c": 9.248, "beta": 123.82}, "sites": [["Al", "4i", 0.238, 0, 0.6323], ["Al", "4i", 0.4631, 0, 0.2892], ["Ti", "2a", 0, 0, 0], ["O", "4i", 0.1047, 0, 0.6846], ["O", "4i", 0.1702, 0, 0.2259], ["O", "4i", 0.3564, 0, 0.5435], ["O", "4i", 0.439, 0, 0.0834]], "relaxed_in": "r²SCAN", "starting_structure": "a calculated one, made by putting other elements into a structure from the Materials Project or the Crystallography Open Database and relaxing it with the learned potential PET-OMat"}, "ground_state": {"method": "r²SCAN", "program": "dft", "energy_above_hull_meV_per_atom": 21, "magnetic_order": "none"}, "notes_on_the_results": {"notes": ["The direction of the lowest principal value lies 6° from a.", "The conductivity would be 12% higher without four-phonon scattering, and 1% lower in the relaxation-time approximation.", "Our own correction for the longest sound waves, which phono3py's mesh samples poorly, gives 10% of the conductivity.", "Tunnelling isn't calculated again for the mean values without four-phonon scattering, with one isotope of each element and in grains, but is held at 1.1 W/(m K).", "By the fitted force constants, the lowest optical mode at Γ is 108 cm⁻¹, moving the atoms mostly along b, with 80% of its kinetic energy on Ti and 10% on O; and the lowest mode of the waves that double the cell, at q = (0, 0, 1/2), is 82 cm⁻¹, moving the atoms mostly along b, with 71% of its kinetic energy on Ti, 18% on O (11% on O4) and 11% on Al.", "A separate calculation of its harmonic spectrum, by frozen waves, found no imaginary mode at its own wavevectors."]}, "run_times": {"this_property": ["Drawing of randomly displaced supercells: 2 s on 4 vCPUs (Intel Xeon).", "r²SCAN single point, 112 runs: from 6 s (39 atoms, 2×2×2 k-mesh) to 83 s (65 atoms, 10 k-points) on 4 vCPUs, summing to 35 min.", "r²SCAN DFPT permittivity and Born charges with their ground state (13 atoms, 108 k-points, further k-points of its own for the field's response): 21 s on 4 vCPUs (Intel Xeon 6975P-C).", "phono3py and FourPhonon, phonon Boltzmann transport with three-phonon scattering and randomly sampled four-phonon processes, after a fit of force constants to given forces (13 atoms, 850 three-phonon q-points): 6.7 min on 16 vCPUs (Intel Xeon).", "Together these used 4.2 vCPU-hours."]}}